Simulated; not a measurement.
{"material": "amorphous SiO₂/largely crystalline HfO₂ with an oxide layer of Ho", "family": "dipole layers between amorphous silica and largely crystalline hafnia", "design": {"dopant": "Ho", "codopant": null, "share": 50}, "added_cations_1e14_per_cm2": {"Ho": 7.26}, "method": "Learned potentials made this structure. NEP89 quenched the two films, and PET-MAD relaxed them, and then, with every mass set to 25 u, melted the middle of the stack at 5000 K, held it at 3200 K for 4.5 ps, cooled it to 1400 K in 9 ps and then to 100 K, and relaxed it. r²SCAN in our DFT code at 500 eV (PAW, Γ point, dipole correction) then relaxed it for up to 12 steps, towards 0.12 eV/Å. Atoms tagged 0 stayed where the potentials put them, and those tagged 2 moved as one body. The undoped stacks' and crystalline oxides' values were calculated beforehand in our DFT code, with the same PAW files. A threshold shift is the vacuum step of a blank, which is the same stack with a layer of HfO₂, less this stack's. The learned potential is poor for open 4f shells, so it melted Y in place of Ho, and only the DFT relaxation tells the two apart. There Ho is trivalent, with its 4f electrons held in the core, so their levels are left out of the gap.", "check_against_measurements": "This method missed its check: for six elements, differences between mean shifts were 0.32 V off, where 0.25 was allowed and predicting no change gives 0.44. That supports a large change's direction, and not its size. The other quantities are unchecked. No measured shift was compared for Ho.", "limits": "There is no silicon channel, gate metal or fixed charge, and the layer was put at the interface by hand. The potentials have no explicit long-range electrostatics. PET-MAD's energies favour large dipoles more than r²SCAN's do, so it probably exaggerates differences between layers. The slab's free faces can set its gap. The melt's height is fixed by an assumed volume for each oxide, which the added thickness mostly repeats.", "note": "This is one small glass. Its step scatters from glass to glass by 0.6 to 1.2 V, depending on the layer, so only the mean of many is a prediction. A state's shares are as our DFT code divides it among the atoms, and another division would give other shares.", "caution": "Some of these results are doubtful; see the notes after them.", "zero_of_the_shifts": "The blank only adds HfO₂ to HfO₂, which should shift nothing, yet its vacuum step lies 0.26 ± 0.05 V from that of the stack with no layer, for an unknown cause. So the zero of these shifts is unsure by about that much, and those from the blank were mostly more negative than the measured ones.", "threshold_shift_of_all_cells_V": {"mean": -0.288, "standard_error": 0.065, "cells": 128, "mean_from_the_stack_with_no_layer": -0.023}, "r2SCAN": {"vacuum_step_hafnia_less_silica_eV": -1.855, "slab_gap_eV": 4.143, "highest_filled_state_shares": {"O": 0.95, "Si": 0.02, "Hf": 0.01, "Ho": 0.02}, "lowest_empty_state_shares": {"O": 0.43, "Si": 0.0, "Hf": 0.56, "Ho": 0.0}, "threshold_shift_V": 0.078, "largest_force_left_eV_per_angstrom": 0.059, "dopants": {"Ho": {"effective_coordination_number": 5.29, "oxygen_bond_angstrom": 2.255, "share_of_its_oxygens_on_Si": 0.59, "share_of_its_oxygens_on_Hf": 0.5}}, "Si_O_Si_bridges": 40, "oxygens_on_one_Si": 17, "O_O_bonds": 0}, "structure_from_the_learned_potentials": {"cell_angstrom": [10.5, 10.5, 30.0], "elements": "O O Si O Si Si Si O O O O Si O O O O O O O Si O Si O Si O Si Si O O Si O Si O O O O O Si O O Si O Si Si O O Si O O O O Si Si O O O Si O Si O O O O O O O O Si O Si Si O O O O O Hf O O Hf Hf Hf O O Hf O O O O O Hf O O Hf Hf Hf Hf O O O O O Hf O Hf O O O Hf O O O O O O O Hf Hf Hf Hf Hf O Hf Hf O O O O O O Hf O O Hf O O O Hf O O Hf O O O O O O Ho Ho Ho Ho O Ho O O O Ho O Ho O O Ho O O", "tags": "10101110010010010110101010010010010000111011101000000100111001110110001011212111111121122221121212111121122121122222111111212111111121111221111111111111111111111111", "positions_angstrom": [[3.28, 1.426, 10.19], [4.858, 1.587, 7.817], [4.938, 6.819, 9.688], [4.294, 5.002, 6.895], [1.889, 1.666, 14.3], [4.411, 1.375, 14.066], [9.767, 0.47, 13.777], [9.667, 4.363, 6.3], [8.791, 8.791, 8.443], [1.653, 0.516, 15.496], [9.619, 6.216, 7.963], [8.195, 3.984, 6.92], [4.13, 5.821, 10.621], [8.882, 0.385, 5.348], [7.023, 5.058, 6.564], [0.73, 0.929, 13.151], [2.601, 3.229, 6.084], [5.907, 1.926, 13.813], [7.829, 2.397, 10.948], [2.325, 1.642, 6.184], [7.45, 3.827, 15.218], [7.65, 1.052, 6.194], [5.647, 7.975, 10.554], [9.894, 7.629, 8.699], [2.519, 4.168, 11.872], [5.708, 5.776, 7.152], [1.197, 8.036, 6.424], [1.262, 3.145, 14.169], [0.794, 8.129, 8.021], [0.125, 5.529, 6.869], [9.895, 9.48, 14.464], [8.999, 10.402, 8.449], [2.305, 1.253, 7.788], [3.24, 6.193, 13.12], [0.942, 1.291, 5.442], [7.701, 0.554, 7.746], [5.988, 5.991, 8.74], [3.509, 1.893, 8.694], [7.146, 10.094, 10.686], [6.209, 9.246, 12.864], [3.825, 5.125, 12.041], [0.524, 9.231, 5.571], [6.755, 8.692, 11.466], [5.903, 9.302, 14.455], [3.114, 1.388, 13.045], [8.339, 3.732, 8.517], [8.111, 4.85, 16.292], [3.242, 3.494, 8.704], [4.696, 9.592, 7.26], [5.389, 7.23, 6.49], [7.774, 2.646, 6.141], [4.857, 0.524, 6.559], [4.173, 8.086, 7.168], [10.314, 3.208, 10.428], [3.883, 7.493, 8.662], [3.593, 0.827, 5.575], [8.811, 3.596, 10.092], [4.63, 10.331, 14.586], [9.041, 6.428, 11.39], [1.544, 5.079, 7.529], [6.196, 0.616, 5.661], [8.782, 0.404, 12.475], [5.204, 4.483, 12.599], [9.938, 7.198, 10.257], [0.556, 6.672, 5.803], [9.354, 0.539, 9.887], [7.113, 6.099, 16.654], [10.387, 0.167, 5.928], [2.803, 8.039, 6.307], [2.924, 4.26, 7.299], [8.23, 0.754, 11.032], [10.269, 0.291, 7.539], [2.566, 2.953, 21.933], [8.464, 1.108, 21.808], [6.06, 4.572, 22.828], [3.505, 2.13, 15.213], [1.785, 6.318, 23.805], [7.565, 6.241, 20.087], [4.497, 6.556, 17.342], [1.412, 6.308, 20.177], [6.282, 6.473, 18.457], [1.512, 9.744, 20.108], [9.317, 5.703, 15.601], [8.465, 7.982, 21.8], [9.47, 1.069, 23.583], [7.444, 2.84, 20.067], [9.948, 6.259, 19.068], [6.058, 1.071, 22.835], [8.256, 2.819, 23.929], [3.115, 8.07, 23.766], [6.948, 6.324, 22.21], [1.252, 7.062, 14.869], [10.037, 10.022, 19.54], [1.785, 9.815, 23.808], [4.044, 8.049, 21.948], [6.948, 2.82, 22.21], [8.778, 1.066, 19.748], [8.254, 6.314, 23.925], [0.419, 8.007, 20.621], [2.655, 5.074, 16.052], [10.298, 8.139, 16.902], [5.023, 6.319, 21.372], [9.472, 4.57, 23.57], [3.451, 2.761, 18.504], [6.307, 9.884, 18.568], [3.111, 1.068, 23.756], [0.034, 2.812, 22.866], [7.547, 9.747, 20.264], [6.948, 9.822, 22.213], [8.457, 4.512, 21.787], [2.532, 6.34, 21.972], [8.254, 9.816, 23.936], [0.033, 6.317, 22.869], [0.032, 9.815, 22.878], [6.058, 8.071, 22.837], [0.745, 4.565, 24.643], [4.029, 4.602, 21.938], [3.946, 1.048, 21.81], [3.564, 8.267, 18.129], [1.694, 3.076, 19.902], [5.582, 2.636, 18.979], [5.562, 2.003, 17.127], [9.47, 8.07, 23.578], [9.132, 4.43, 19.769], [3.113, 4.571, 23.754], [2.935, 8.155, 20.136], [5.406, 4.647, 18.694], [2.512, 9.799, 21.973], [4.994, 2.864, 21.21], [5.247, 0.765, 19.619], [3.338, 4.812, 17.908], [4.942, 9.8, 21.583], [0.745, 1.07, 24.652], [1.038, 8.917, 15.611], [7.734, 8.236, 18.073], [1.319, 4.175, 18.195], [7.783, 0.771, 18.03], [1.784, 2.817, 23.803], [0.744, 8.064, 24.65], [2.296, 1.125, 20.306], [9.031, 8.063, 19.799], [3.012, 4.782, 20.079], [2.174, 9.836, 18.243], [2.922, 8.483, 16.17], [5.386, 8.118, 19.216], [9.912, 5.964, 12.624], [9.131, 1.568, 14.739], [8.316, 7.97, 15.901], [0.579, 5.891, 16.89], [7.341, 1.585, 15.894], [1.205, 5.222, 13.553], [2.155, 6.628, 18.306], [3.421, 0.948, 17.082], [5.74, 7.794, 14.95], [4.784, 9.764, 17.343], [8.538, 4.184, 17.73], [1.678, 2.268, 11.329], [7.888, 7.545, 11.754], [7.004, 3.612, 13.003], [0.459, 4.59, 20.726], [8.289, 4.975, 10.897], [3.758, 6.793, 15.152], [10.139, 2.51, 19.602], [7.143, 9.888, 15.354]]}, "structure_after_r2SCAN": {"cell_angstrom": [10.5, 10.5, 30.0], "elements": "O O Si O Si Si Si O O O O Si O O O O O O O Si O Si O Si O Si Si O O Si O Si O O O O O Si O O Si O Si Si O O Si O O O O Si Si O O O Si O Si O O O O O O O O Si O Si Si O O O O O Hf O O Hf Hf Hf O O Hf O O O O O Hf O O Hf Hf Hf Hf O O O O O Hf O Hf O O O Hf O O O O O O O Hf Hf Hf Hf Hf O Hf Hf O O O O O O Hf O O Hf O O O Hf O O Hf O O O O O O Ho Ho Ho Ho O Ho O O O Ho O Ho O O Ho O O", "tags": "10101110010010010110101010010010010000111011101000000100111001110110001011212111111121122221121212111121122121122222111111212111111121111221111111111111111111111111", "positions_angstrom": [[3.263, 1.477, 10.207], [4.858, 1.587, 7.817], [4.956, 6.852, 9.692], [4.294, 5.002, 6.895], [1.734, 2.083, 14.352], [4.264, 1.653, 14.039], [9.529, 0.97, 13.682], [9.667, 4.363, 6.3], [8.791, 8.791, 8.443], [1.493, 0.948, 15.545], [9.619, 6.216, 7.963], [8.195, 3.984, 6.92], [4.122, 5.925, 10.672], [8.882, 0.385, 5.348], [7.023, 5.058, 6.564], [0.532, 1.463, 13.199], [2.601, 3.229, 6.084], [5.773, 2.21, 13.899], [7.837, 2.481, 10.927], [2.325, 1.642, 6.184], [7.268, 4.258, 15.304], [7.65, 1.052, 6.194], [5.674, 8.028, 10.531], [9.894, 7.629, 8.699], [2.523, 4.364, 11.994], [5.708, 5.776, 7.152], [1.197, 8.036, 6.424], [1.156, 3.574, 14.458], [0.794, 8.129, 8.021], [0.125, 5.529, 6.869], [9.652, 10.153, 14.642], [8.999, 10.402, 8.449], [2.305, 1.253, 7.788], [3.337, 6.371, 13.221], [0.942, 1.291, 5.442], [7.701, 0.554, 7.746], [5.988, 5.991, 8.74], [3.509, 1.893, 8.694], [7.115, 10.18, 10.607], [6.287, 9.361, 12.838], [3.885, 5.278, 12.132], [0.524, 9.231, 5.571], [6.777, 8.782, 11.421], [5.812, 9.639, 14.362], [2.921, 1.77, 13.072], [8.339, 3.732, 8.517], [7.881, 5.33, 16.354], [3.242, 3.494, 8.704], [4.696, 9.592, 7.26], [5.389, 7.23, 6.49], [7.774, 2.646, 6.141], [4.857, 0.524, 6.559], [4.173, 8.086, 7.168], [10.321, 3.322, 10.402], [3.883, 7.493, 8.662], [3.593, 0.827, 5.575], [8.803, 3.674, 10.088], [4.455, 10.544, 14.28], [9.053, 6.493, 11.39], [1.544, 5.079, 7.529], [6.196, 0.616, 5.661], [8.789, 0.42, 12.359], [5.276, 4.614, 12.593], [9.98, 7.219, 10.256], [0.556, 6.672, 5.803], [9.354, 0.603, 9.848], [6.879, 6.571, 16.744], [10.387, 0.167, 5.928], [2.803, 8.039, 6.307], [2.924, 4.26, 7.299], [8.201, 0.842, 10.951], [10.269, 0.291, 7.539], [2.304, 3.531, 21.953], [8.209, 1.677, 21.823], [5.794, 5.157, 22.843], [3.438, 2.403, 15.234], [1.519, 6.903, 23.82], [7.306, 6.823, 20.126], [4.268, 7.111, 17.366], [1.155, 6.882, 20.182], [6.029, 7.037, 18.498], [1.266, 10.314, 20.124], [9.06, 6.226, 15.675], [8.199, 8.581, 21.818], [9.204, 1.655, 23.598], [7.175, 3.377, 20.09], [9.694, 6.83, 19.095], [5.792, 1.656, 22.85], [7.99, 3.404, 23.945], [2.849, 8.655, 23.782], [6.682, 6.909, 22.225], [1.115, 7.542, 14.744], [9.788, 10.589, 19.578], [1.52, 10.4, 23.824], [3.78, 8.636, 21.966], [6.683, 3.406, 22.226], [8.528, 1.636, 19.749], [7.988, 6.899, 23.94], [0.165, 8.578, 20.652], [2.45, 5.629, 16.062], [10.125, 8.574, 16.844], [4.763, 6.905, 21.382], [9.206, 5.155, 23.585], [3.219, 3.341, 18.515], [6.052, 10.469, 18.548], [2.845, 1.653, 23.771], [-0.232, 3.397, 22.882], [7.272, 10.338, 20.268], [6.683, 10.407, 22.228], [8.189, 5.083, 21.804], [2.272, 6.923, 21.992], [7.988, 10.401, 23.951], [-0.233, 6.902, 22.884], [-0.234, 10.401, 22.893], [5.792, 8.657, 22.852], [0.48, 5.15, 24.658], [3.761, 5.19, 21.956], [3.684, 1.63, 21.838], [3.315, 8.828, 18.13], [1.43, 3.646, 19.917], [5.326, 3.214, 19.002], [5.407, 2.523, 17.179], [9.205, 8.655, 23.594], [8.896, 5.009, 19.794], [2.847, 5.157, 23.77], [2.68, 8.721, 20.148], [5.146, 5.225, 18.767], [2.252, 10.381, 21.991], [4.728, 3.44, 21.23], [4.968, 1.325, 19.598], [3.101, 5.393, 17.94], [4.681, 10.387, 21.601], [0.479, 1.655, 24.667], [0.831, 9.371, 15.538], [7.501, 8.782, 18.091], [1.074, 4.749, 18.211], [7.618, 1.267, 17.994], [1.518, 3.402, 23.818], [0.478, 8.649, 24.665], [2.041, 1.7, 20.309], [8.786, 8.642, 19.829], [2.748, 5.363, 20.098], [1.948, 10.403, 18.273], [2.682, 8.956, 16.192], [5.14, 8.718, 19.212], [9.907, 6.022, 12.636], [8.613, 2.181, 14.238], [8.067, 8.431, 15.99], [0.392, 6.421, 16.839], [7.115, 2.029, 15.897], [1.256, 5.522, 13.604], [1.906, 7.19, 18.311], [3.17, 1.505, 17.184], [5.628, 8.195, 15.028], [4.534, 10.337, 17.304], [8.316, 4.674, 17.792], [1.713, 2.517, 11.243], [7.925, 7.65, 11.711], [7.09, 3.741, 13.087], [0.209, 5.165, 20.756], [8.293, 5.06, 10.88], [3.6, 7.313, 15.171], [9.898, 3.073, 19.64], [6.936, 10.35, 15.326]]}, "notes_on_the_results": {"known_limit": "Where our DFT code holds a lanthanide's 4f shell in the core, it uses pslibrary's PAW files with an added f projector. That projector was set by agreement with VASP, so a repeat in VASP isn't wholly independent. "}, "run_times": ["melt and quench of 2 cells with the learned potential PET-MAD, 64 runs (164 atoms): 2,412 to 5,199 s each on 4 vCPUs (AMD EPYC, Intel Xeon).", "r²SCAN relaxation in our DFT code, 128 runs (164 atoms): 117 to 1,041 s each on 16 vCPUs (AMD EPYC, Intel Xeon).", "HSE06 single point in our DFT code, 4 runs (164 atoms): 493 to 879 s each on 16 vCPUs (AMD EPYC, Intel Xeon)."]}